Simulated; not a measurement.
{"formula": "Na2CrF4", "space_group": "P2_1/c", "property": "a calculation that gave no result", "of": {"calculation": "magnetocrystalline anisotropy", "settings": {"functional": "r2SCAN", "self-consistent": false}}, "method": {"name": "magnetocrystalline anisotropy, for the crystal as relaxed in r²SCAN+U (U = 1 eV on Cr)", "program": "dft"}, "notes": ["The remaining notes are on the crystal's structure and ground state.", "In our tests on five chlorides and bromides, the gap in r²SCAN with a U was up to 1.5 eV too narrow. We have tested no fluoride, whose gap may be several eV too narrow.", "r²SCAN+U can choose the wrong magnetic order, or give one to a crystal that really has none."], "caution": "The crystal's structure or ground state is in some doubt; see the notes after the results.", "structure": {"cell": {"a": 3.357, "b": 9.36, "c": 5.641, "beta": 92.77}, "sites": [["Na", "4e", 0.4874, 0.1822, 0.5783], ["Cr", "2a", 0, 0, 0], ["F", "4e", 0.0072, 0.6958, 0.6321], ["F", "4e", 0.4307, 0.0486, 0.2416]], "relaxed_in": "r²SCAN+U (U = 1 eV on Cr)", "starting_structure": "a measured one from the Crystallography Open Database"}, "ground_state": {"method": "r²SCAN+U", "program": "dft", "energy_above_hull_meV_per_atom": 68, "magnetic_order": "ferromagnetic", "kind_of_order_is_decided_in_this_method": false}, "notes_on_the_results": {"notes": ["The anisotropy is not settled, since second variation comes out unstable, and self-consistent runs alone aren't made for an order of so low a symmetry. The finest k-mesh has 48 points, with a smearing of 0.05 eV. An unstable response may be the method's fault, or the calculated collinear order may be no minimum.", "The remaining notes are on the crystal's structure and ground state.", "The lowest calculated mixture of competing phases rests on the fitted energy of Cr, with which that metal's compounds are usually off by 0.1 eV for each of its atoms, and seldom by over 0.3. Alloys and other metal-rich compounds of Cr are left out in r²SCAN+U, and one of them might lower the mixture.", "The magnetic order is undecided, since the lowest states are too close to rank with confidence."]}, "run_times": {"this_calculation": ["r²SCAN single point with force-theorem magnetic anisotropy, stopped by an error, 3 runs (14 atoms, 48 k-points, spin-polarised): 18 to 64 s each on 16 vCPUs, summing to 1.7 min.", "r²SCAN single point (14 atoms, 48 k-points, spin-polarised): 32 s on 4 vCPUs (AMD EPYC).", "pymatgen, Ewald sums of magnetic dipoles: 1 s on 4 vCPUs (AMD EPYC).", "Together these used 30 vCPU-minutes."]}}